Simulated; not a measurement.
{"formula": "Sr2Pt3AuSb4", "space_group": "P-4m2", "property": "Mössbauer parameters", "of": {"nucleus": "197Au"}, "method": {"name": "r²SCAN", "program": "dft", "known_error": "Those of linear gold(I) were 11 to 38% too small, and those of square-planar gold(III) up to 1.9 mm/s off, most of all where the measured one is near zero."}, "notes": ["Spin–orbit coupling is left out, which can move the gradients at and beside Pt, Au and Sb. In our tests it moved some heavy elements' by next to nothing, and Bi's in Bi₂Se₃ by over half."], "structure": {"cell": {"a": 4.716, "c": 10.734}, "sites": [["Sr", "2g", 0, 0.5, 0.2417], ["Pt", "1a", 0, 0, 0], ["Pt", "2g", 0, 0.5, 0.621], ["Au", "1b", 0.5, 0.5, 0], ["Sb", "1c", 0.5, 0.5, 0.5], ["Sb", "1d", 0, 0, 0.5], ["Sb", "2g", 0, 0.5, 0.8662]], "relaxed_in": "r²SCAN", "starting_structure": "a calculated one from the Alexandria database"}, "values": {"sites": {"Au": {"isomer_shift_mm_per_s": null, "quadrupole_splitting_mm_per_s": -0.88, "Vzz_1e21_V_per_m2": -8.3, "asymmetry": 0, "Vzz_axis": "along c"}}}, "ground_state": {"method": "r²SCAN", "program": "dft", "energy_above_hull_meV_per_atom": 37, "magnetic_order": "none"}, "notes_on_the_results": {"notes": ["The parameters are for atoms at rest. Velocities are for the γ ray of 77.3 keV. The splitting has the sign of eQVzz, for the ground level's tabulated quadrupole moment Q of +547 mb (Stone, IAEA, INDC(NDS)-0833, 2021).", "At Au the isomer shift comes out as +1.46 mm/s.", "By Löwdin's projections in the DFT code, Au's d orbitals hold 9.67 electrons, and dxy + dx²−y² − (dxz + dyz)/2 − dz² is +0.02, with z along the axis of Vzz. These counts move charge from anions to cations, so they compare only between sites with like neighbours, and to about 0.03 electron. A positive imbalance makes Vzz more positive, but uneven p orbitals, which aren't counted, often outweigh it.", "The isomer shift is against a source in Pt, from the density at the nucleus by a straight line that is fitted to the measured shifts of 12 sites. It misses those by nearly a fifth of their range, so the shift isn't given as a value."]}, "run_times": {"this_property": ["r²SCAN single point with electric field gradients (10 atoms, 1,620 k-points): 88 s on 4 vCPUs (Intel Xeon).", "r²SCAN single point with electric field gradients on a coarser k-mesh as a check (10 atoms, 768 k-points): 78 s on 4 vCPUs (Intel Xeon).", "r²SCAN single point (10 atoms, 384 k-points): 45 s on 4 vCPUs (AMD EPYC).", "Together these used 14 vCPU-minutes."]}}